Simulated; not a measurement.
{"formula": "Cs2RbCd2Cl7", "space_group": "I4/mmm", "property": "spin–orbit splittings at the band edges", "method": {"name": "r²SCAN with spin–orbit coupling", "program": "dft", "known_error": "In our tests on 11 semiconductors with no atom heavier than tellurium, r²SCAN's split-off energies were typically 5% under the measured ones (in Carrier and Wei, arXiv:cond-mat/0403409), while its gaps are usually too narrow, and its spin splittings have had only one test against measurement (Sakano et al., arXiv:1205.3005)."}, "notes": ["The bands, and so the gap, were made self-consistent with spin–orbit coupling, with no atom moved.", "The crystal has an inversion, which with time reversal keeps every level twofold, so no band's spins are split.", "Coordinates of k are in the reciprocal axes of the conventional cell.", "The remaining notes are on the crystal's structure and ground state.", "The gap of a halide in r²SCAN+rVV10 is typically 25 to 35% too narrow, by our tests."], "structure": {"cell": {"a": 5.208, "c": 27.023}, "sites": [["Cs", "4e", 0, 0, 0.1805], ["Rb", "2a", 0, 0, 0], ["Cd", "4e", 0, 0, 0.403], ["Cl", "2b", 0, 0, 0.5], ["Cl", "4e", 0, 0, 0.3077], ["Cl", "8g", 0, 0.5, 0.0914]], "relaxed_in": "r²SCAN+rVV10", "starting_structure": "a calculated one from the Alexandria database"}, "values": {"r²SCAN_gap_without_the_coupling_eV": 3.2, "r²SCAN_gap_with_the_coupling_eV": 3.2, "valence_top_at": "near k = (0.5, 0, 0.33)", "conduction_bottom_at": "Γ", "valence_spin_splitting_meV": 0, "valence_spin_splitting_coefficient_α_eV_Å": 0, "conduction_spin_splitting_meV": 0, "conduction_spin_splitting_coefficient_α_eV_Å": 0}, "ground_state": {"method": "r²SCAN+rVV10", "program": "dft", "energy_above_hull_meV_per_atom": 10, "magnetic_order": "none"}, "notes_on_the_results": {"notes": ["Without the coupling, neither edge is a threefold level that lies clear of the other bands, so no split-off energy is given."]}, "run_times": {"this_property": ["r²SCAN single point, 2 runs (12 atoms): 9 s (25 k-points) and 15 s (100 k-points) on 4 vCPUs (Intel Xeon).", "r²SCAN single point with band energies, 2 runs (12 atoms, 25 k-points): 10 s (bands at 16 k-points) and 24 s (bands at 32 k-points) on 4 vCPUs (Intel Xeon).", "r²SCAN+SOC single point with band energies (12 atoms, 25 k-points, with a search for the band edges over many further k-points): 85 s on 16 vCPUs (Intel Xeon).", "Together these used 27 vCPU-minutes."]}}